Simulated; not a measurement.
{"formula": "SmScO3", "space_group": "Pnma", "property": "the electronic and static permittivities, Born charges and optical vibrations at Γ", "method": {"name": "the dielectric response, starting from the crystal as relaxed in LDA", "program": "our DFT code", "run_in": "LDA", "as_run": ["Our DFT code calculated the response to a field and the vibrations at Γ by perturbation theory in LDA, for the relaxed crystal."], "by_quantity": ["birefringence: LDA, of the electrons alone, at long wavelengths; in size", "refractive index: LDA, of the electrons alone, at long wavelengths"], "in_general": "Perturbation theory gives the electronic permittivity and, except in most magnets, the Born charges. Where it can't take the ground state's functional, another stands in. Harmonic vibrations give the ions' part. Against measurements, r²SCAN's electronic permittivity was typically 5% off (HSE06's 2%), at worst 31% high or 66% low, and the top frequency 3%. Across 120 crystals, r²SCAN's static permittivity was typically 4% off below 20, and 21% above. Our DFT code gives the electrons' response and force constants. A repeat uses VASP. Our own scripts take slopes where runs give only forces or Berry phases, impose symmetry and sum rules, find the modes, and apply Gonze and Lee's formulas.", "caveats": ["Our PAW files hold the 4f electrons of Sm in the core, as those of a trivalent ion, so its 4f moments and levels are left out unless a method treats that shell by name."]}, "notes": ["Our DFT code calculated the response to a field and the vibrations at Γ by perturbation theory in LDA, for the relaxed crystal."], "structure": {"cell": {"a": 5.701, "b": 7.835, "c": 5.433}, "sites": [["Sm", "4c", 0.062, 0.25, 0.482], ["Sc", "4a", 0, 0, 0], ["O", "4c", 0.4548, 0.25, 0.6168], ["O", "8d", 0.1974, 0.5612, 0.6953]], "relaxed_in": "LDA", "starting_structure": "a measured one from the Crystallography Open Database"}, "values": {"electronic_permittivity": 4.9, "static_permittivity": 23.5, "refractive_index": 2.215, "birefringence": 0.063, "lowest_optical_vibration_at_Γ_in_cm⁻¹": 87, "highest_vibration_at_Γ_without_the_longitudinal_shift_in_cm⁻¹": 680, "highest_vibration_at_Γ_with_the_longitudinal_shift_in_cm⁻¹": 682}, "notes_on_the_results": {"notes": ["Electronic permittivity ε∞, with the ions held: 4.97 along a, 4.73 along b and 5.01 along c, with a mean of 4.90. Well below the gap and above the vibrations, the mean gives a refractive index of 2.215, and the birefringence is 0.063.", "Born charges in e, as means over directions: Sm +3.92 (principal values +3.55, +3.91 and +4.29), Sc +4.06, O1 −2.68 (principal values −3.13, −2.95 and −1.98), O2 −2.65 (principal values −3.33, −2.47 and −2.14).", "Static permittivity, with the ions free and the cell held: 21.2 along a, 24.1 along b and 25.0 along c, with a mean of 23.5. Of the 18.5 that the ions add to the mean, 3.56 comes from the vibration at 149 cm⁻¹ (kinetic energy 67% O, 20% Sm and 13% Sc), 3.39 from that at 175 cm⁻¹ (57% O, 28% Sm and 15% Sc) and 1.64 from that at 349 cm⁻¹ (57% Sc and 43% O). The lowest vibration that adds 0.1 or more is at 105 cm⁻¹ (82% Sm and 13% Sc), and adds 0.18. The polar vibrations' mean frequency, weighted by what each adds and taken over inverse squares, is 210 cm⁻¹.", "Optical vibrations at Γ, without the longitudinal shift, run from 87 to 680 cm⁻¹, and number 57. The lowest one's kinetic energy is 75% Sm and 18% O, and the highest one's 100% O. With the field that a long polar wave brings, the highest frequency in any direction is 682 cm⁻¹, and that vibration's kinetic energy is 76% O and 20% Sc."]}, "run_times": {"this_calculation": ["Our DFT code, LDA DFPT Γ-point phonons, permittivity and Born charges with their ground state (20 atoms, 36 k-points, 144-point k-mesh for the field's response in a reduced basis): 1.9 min on 16 vCPUs (AMD EPYC)."]}}